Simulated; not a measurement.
{"material": "amorphous SiO₂/largely crystalline HfO₂ with an oxide layer of 50% Mo and 50% Yb", "family": "dipole layers between amorphous silica and largely crystalline hafnia", "design": {"dopant": "Yb", "codopant": "Mo", "share": 50}, "added_cations_1e14_per_cm2": {"Mo": 3.63, "Yb": 3.63}, "method": "Learned potentials made this structure. NEP89 quenched the two films, and PET-MAD relaxed them, and then, with every mass set to 25 u, melted the middle of the stack at 5000 K, held it at 3200 K for 4.5 ps, cooled it to 1400 K in 9 ps and then to 100 K, and relaxed it. r²SCAN in VASP at 420 eV (PAW, Γ point, dipole correction) then relaxed it for up to 12 steps, towards 0.12 eV/Å. Atoms tagged 0 stayed where the potentials put them, and those tagged 2 moved as one body. A threshold shift is the vacuum step of a blank, which is the same stack with a layer of HfO₂, less this stack's. The learned potential is poor for open 4f shells, so it melted Lu in place of Yb, and only the DFT relaxation tells the two apart. There Yb is trivalent, with its 4f electrons held in the core, so their levels are left out of the gap. Our DFT code has no PAW file of Eu, Gd or Yb with 4f in the core, so VASP calculated these cells. The undoped ones are our DFT code's.", "check_against_measurements": "This method missed its check: for six elements, differences between mean shifts were 0.32 V off, where 0.25 was allowed and predicting no change gives 0.44. That supports a large change's direction, and not its size. The other quantities are unchecked. No measured shift was compared for Mo. No measured shift was compared for Yb.", "limits": "There is no silicon channel, gate metal or fixed charge, and the layer was put at the interface by hand. The potentials have no explicit long-range electrostatics. PET-MAD's energies favour large dipoles more than r²SCAN's do, so it probably exaggerates differences between layers. The slab's free faces can set its gap. The melt's height is fixed by an assumed volume for each oxide, which the added thickness mostly repeats.", "note": "This is one small glass. Its step scatters from glass to glass by 0.6 to 1.2 V, depending on the layer, so only the mean of many is a prediction. A state's shares are of its weight inside VASP's PAW spheres, and another division would give other shares.", "zero_of_the_shifts": "The blank only adds HfO₂ to HfO₂, which should shift nothing, yet its vacuum step lies 0.26 ± 0.05 V from that of the stack with no layer, for an unknown cause. So the zero of these shifts is unsure by about that much, and those from the blank were mostly more negative than the measured ones. This layer's mean shift is negative from the blank and positive from the stack with no layer, so the calculation doesn't show which way it moves a threshold.", "threshold_shift_of_all_cells_V": {"mean": -0.118, "standard_error": 0.078, "cells": 128, "mean_from_the_stack_with_no_layer": 0.147}, "r2SCAN": {"vacuum_step_hafnia_less_silica_eV": -1.601, "slab_gap_eV": 2.415, "highest_filled_state_shares": {"O": 0.93, "Si": 0.0, "Hf": 0.02, "Mo": 0.01, "Yb": 0.04}, "lowest_empty_state_shares": {"O": 0.23, "Si": 0.0, "Hf": 0.02, "Mo": 0.69, "Yb": 0.06}, "threshold_shift_V": -0.305, "largest_force_left_eV_per_angstrom": 0.227, "dopants": {"Mo": {"effective_coordination_number": 4.05, "oxygen_bond_angstrom": 1.8, "share_of_its_oxygens_on_Si": 0.06, "share_of_its_oxygens_on_Hf": 0.44}, "Yb": {"effective_coordination_number": 5.2, "oxygen_bond_angstrom": 2.203, "share_of_its_oxygens_on_Si": 0.39, "share_of_its_oxygens_on_Hf": 0.33}}, "Si_O_Si_bridges": 44, "oxygens_on_one_Si": 8, "O_O_bonds": 0}, "structure_from_the_learned_potentials": {"cell_angstrom": [10.5, 10.5, 30.0], "elements": "O O O O O Si O Si O O O O Si O Si O Si O Si O O O O Si O Si Si Si O Si O O O Si O Si Si O Si Si O O Si O O Si O Si O O O O O O O Si Si O O O O Si O O O O O O Si O O Si O Hf O O O O Hf Hf O O Hf O O Hf O O Hf O Hf O O O O O Hf O Hf O O O O O O O Hf O O O Hf Hf Hf O O Hf O Hf Hf O O O Hf Hf Hf O O O O O O Hf Hf Hf O O Hf O O O O O O Hf Mo O O O O O O Yb O O O Yb O O O Mo Yb O Yb Mo O Mo O O O O", "tags": "00010111010101100110000000010110111000000010110111001100010111111011110112222121121122112121222212112222122121122112121222111122211211121111121211111111111111111111111111", "positions_angstrom": [[1.98, 3.914, 7.918], [7.871, 2.614, 8.035], [5.545, 5.747, 6.54], [5.472, 8.725, 10.542], [4.013, 0.08, 5.959], [1.192, 0.715, 13.128], [3.658, 5.856, 9.852], [8.716, 6.697, 13.167], [9.98, 6.447, 5.158], [8.468, 1.583, 10.288], [4.756, 4.007, 8.307], [4.072, 2.698, 13.174], [0.583, 4.335, 8.647], [7.362, 9.882, 9.134], [2.257, 6.599, 10.129], [0.914, 9.46, 8.897], [7.845, 2.907, 6.42], [1.72, 1.939, 12.173], [2.514, 9.729, 9.233], [8.814, 4.104, 5.899], [8.344, 1.584, 5.585], [6.611, 7.559, 8.217], [1.002, 4.284, 5.504], [5.262, 9.753, 6.576], [1.362, 9.98, 6.383], [8.335, 0.04, 6.107], [10.143, 5.045, 5.998], [8.811, 9.888, 12.994], [5.351, 8.254, 5.952], [4.807, 10.067, 11.232], [7.802, 0.15, 14.003], [2.798, 0.661, 8.211], [7.138, 3.441, 12.394], [7.503, 0.324, 10.426], [2.081, 4.496, 12.85], [9.176, 7.733, 5.796], [5.084, 4.227, 6.738], [10.095, 8.07, 7.093], [2.203, 3.553, 6.33], [0.196, 9.522, 7.448], [6.27, 3.27, 6.17], [4.989, 9.603, 8.162], [2.856, 3.147, 12.221], [9.394, 0.018, 7.362], [10.171, 0.277, 12.834], [4.449, 4.462, 9.854], [2.123, 1.965, 6.024], [1.3, 5.99, 12.97], [8.073, 9.889, 11.561], [7.826, 6.068, 11.927], [6.756, 10.362, 6.447], [8.835, 9.25, 5.178], [1.862, 6.872, 11.696], [5.953, 0.795, 10.886], [10.26, 2.956, 8.82], [2.582, 0.539, 6.612], [6.294, 7.138, 6.669], [2.687, 8.052, 9.426], [7.734, 7.048, 5.988], [5.861, 4.779, 10.57], [8.382, 4.213, 10.163], [7.293, 4.634, 11.34], [3.344, 10.279, 10.54], [9.091, 8.296, 13.171], [2.112, 9.95, 13.321], [10.331, 5.324, 7.6], [3.504, 3.427, 10.723], [7.736, 6.546, 14.46], [8.726, 2.869, 9.361], [3.526, 0.726, 15.473], [3.7, 4.014, 5.921], [6.124, 8.838, 9.061], [8.721, 4.894, 20.729], [1.788, 7.323, 23.315], [5.285, 0.64, 24.842], [0.037, 0.954, 23.016], [5.284, 3.448, 24.78], [3.368, 4.785, 18.949], [8.788, 2.073, 23.31], [1.6, 1.125, 19.587], [4.906, 9.859, 20.03], [1.785, 0.641, 24.837], [7.148, 3.745, 20.81], [4.835, 6.414, 16.844], [5.289, 8.701, 24.788], [5.288, 7.324, 23.319], [3.548, 7.337, 19.184], [3.521, 3.225, 16.322], [3.538, 9.989, 24.414], [1.709, 7.432, 21.108], [0.039, 9.991, 24.412], [1.808, 6.593, 14.377], [3.537, 0.955, 23.022], [8.788, 5.888, 24.84], [5.282, 5.887, 24.842], [7.041, 8.732, 22.837], [10.385, 3.796, 20.746], [0.037, 6.207, 23.02], [5.145, 6.08, 18.795], [6.491, 2.228, 15.18], [1.786, 5.887, 24.835], [3.537, 6.208, 23.02], [1.784, 3.448, 24.775], [7.036, 6.208, 23.027], [6.02, 4.219, 17.649], [3.53, 3.477, 22.825], [0.034, 4.737, 24.404], [10.225, 0.019, 19.786], [0.037, 8.728, 22.834], [2.355, 8.85, 16.261], [3.56, 3.583, 20.631], [3.533, 4.737, 24.406], [5.286, 2.073, 23.313], [8.81, 3.03, 17.437], [6.623, 7.392, 18.994], [7.038, 9.99, 24.418], [0.719, 7.973, 18.726], [1.786, 2.072, 23.306], [5.506, 1.178, 19.412], [1.79, 8.699, 24.784], [8.786, 3.449, 24.778], [0.032, 3.478, 22.821], [8.77, 1.288, 18.967], [1.879, 6.077, 19.366], [0.139, 8.785, 20.635], [8.851, 2.336, 21.193], [7.035, 3.482, 22.827], [7.037, 0.958, 23.028], [8.789, 8.7, 24.792], [5.419, 4.769, 20.421], [5.287, 7.572, 21.269], [7.035, 4.738, 24.411], [6.915, 8.626, 20.498], [3.575, 8.612, 20.741], [8.818, 8.015, 21.001], [8.792, 0.642, 24.839], [6.05, 7.098, 15.359], [5.298, 4.539, 15.139], [0.133, 5.046, 18.903], [7.093, 2.478, 19.286], [5.277, 2.289, 21.18], [3.546, 8.731, 22.832], [1.69, 0.894, 17.463], [8.788, 7.327, 23.32], [5.451, 3.212, 16.339], [10.166, 5.916, 13.04], [1.077, 5.463, 9.752], [8.556, 0.314, 17.34], [1.05, 3.398, 16.434], [5.838, 9.012, 15.615], [7.302, 10.48, 19.793], [6.002, 1.88, 13.048], [10.148, 8.136, 16.022], [1.806, 6.154, 17.089], [4.447, 7.094, 14.282], [7.036, 0.241, 15.989], [0.098, 2.482, 19.16], [9.55, 5.38, 16.32], [1.771, 4.766, 20.903], [1.07, 7.845, 16.868], [3.284, 5.55, 15.439], [5.519, 1.448, 17.381], [3.709, 9.165, 14.38], [2.256, 1.762, 16.042], [1.769, 2.285, 21.202], [10.145, 4.15, 17.298], [4.858, 10.148, 12.825], [1.121, 1.476, 14.669], [3.51, 1.968, 19.33], [2.035, 9.939, 20.567]]}, "structure_after_r2SCAN": {"cell_angstrom": [10.5, 10.5, 30.0], "elements": "O O O O O Si O Si O O O O Si O Si O Si O Si O O O O Si O Si Si Si O Si O O O Si O Si Si O Si Si O O Si O O Si O Si O O O O O O O Si Si O O O O Si O O O O O O Si O O Si O Hf O O O O Hf Hf O O Hf O O Hf O O Hf O Hf O O O O O Hf O Hf O O O O O O O Hf O O O Hf Hf Hf O O Hf O Hf Hf O O O Hf Hf Hf O O O O O O Hf Hf Hf O O Hf O O O O O O Hf Mo O O O O O O Yb O O O Yb O O O Mo Yb O Yb Mo O Mo O O O O", "tags": "00010111010101100110000000010110111000000010110111001100010111111011110112222121121122112121222212112222122121122112121222111122211211121111121211111111111111111111111111", "positions_angstrom": [[1.98, 3.914, 7.918], [7.871, 2.614, 8.035], [5.545, 5.747, 6.54], [5.515, 8.675, 10.518], [4.013, 0.08, 5.959], [1.399, 0.484, 13.078], [3.659, 5.832, 9.818], [8.868, 6.526, 13.165], [9.98, 6.447, 5.158], [8.542, 1.533, 10.265], [4.756, 4.007, 8.307], [4.197, 2.571, 13.202], [0.583, 4.335, 8.647], [7.389, 9.863, 9.083], [2.272, 6.559, 10.187], [0.914, 9.46, 8.897], [7.845, 2.907, 6.42], [1.874, 1.796, 12.198], [2.515, 9.733, 9.261], [8.814, 4.104, 5.899], [8.344, 1.584, 5.585], [6.611, 7.559, 8.217], [1.002, 4.284, 5.504], [5.262, 9.753, 6.576], [1.362, 9.98, 6.383], [8.335, 0.04, 6.107], [10.143, 5.045, 5.998], [8.997, 9.698, 12.882], [5.351, 8.254, 5.952], [4.882, 10.024, 11.207], [7.973, -0.088, 13.901], [2.798, 0.661, 8.211], [7.142, 3.326, 12.342], [7.615, 0.25, 10.395], [2.254, 4.36, 13.016], [9.176, 7.733, 5.796], [5.084, 4.227, 6.738], [10.095, 8.07, 7.093], [2.203, 3.553, 6.33], [0.196, 9.522, 7.448], [6.27, 3.27, 6.17], [4.989, 9.603, 8.162], [2.977, 3.026, 12.259], [9.394, 0.018, 7.362], [10.375, 0.064, 12.771], [4.473, 4.45, 9.86], [2.123, 1.965, 6.024], [1.42, 5.834, 13.066], [8.268, 9.768, 11.443], [7.906, 5.935, 11.974], [6.756, 10.362, 6.447], [8.835, 9.25, 5.178], [1.988, 6.708, 11.803], [6.071, 0.721, 10.888], [10.26, 2.956, 8.82], [2.582, 0.539, 6.612], [6.294, 7.138, 6.669], [2.643, 8.058, 9.566], [7.734, 7.048, 5.988], [5.875, 4.787, 10.59], [8.378, 4.17, 10.153], [7.307, 4.558, 11.337], [3.429, 10.297, 10.516], [9.262, 8.106, 13.045], [2.336, 9.716, 13.2], [10.331, 5.324, 7.6], [3.556, 3.412, 10.77], [7.973, 6.381, 14.506], [8.738, 2.836, 9.353], [3.895, 0.447, 15.291], [3.7, 4.014, 5.921], [6.141, 8.838, 9.038], [9.114, 4.514, 20.55], [2.189, 6.976, 23.099], [5.686, 0.293, 24.627], [0.438, 0.606, 22.801], [5.685, 3.1, 24.565], [3.786, 4.431, 18.794], [9.189, 1.726, 23.094], [1.98, 0.758, 19.43], [5.303, 9.487, 19.811], [2.186, 0.293, 24.622], [7.541, 3.379, 20.605], [5.077, 6.053, 16.743], [5.69, 8.353, 24.573], [5.689, 6.977, 23.104], [3.936, 6.976, 19.023], [3.924, 2.918, 16.234], [3.939, 9.642, 24.199], [2.102, 7.071, 20.898], [0.44, 9.644, 24.197], [1.907, 6.41, 14.521], [3.938, 0.608, 22.807], [9.189, 5.541, 24.624], [5.684, 5.54, 24.627], [7.442, 8.385, 22.622], [10.783, 3.426, 20.548], [0.438, 5.86, 22.805], [5.536, 5.735, 18.669], [6.828, 1.96, 15.092], [2.187, 5.54, 24.62], [3.938, 5.86, 22.804], [2.185, 3.1, 24.56], [7.438, 5.861, 22.812], [6.444, 3.959, 17.584], [3.932, 3.13, 22.61], [0.436, 4.389, 24.189], [10.621, -0.369, 19.557], [0.438, 8.38, 22.619], [2.59, 8.544, 16.11], [3.944, 3.234, 20.441], [3.934, 4.39, 24.191], [5.687, 1.726, 23.098], [9.238, 2.724, 17.234], [7.014, 7.062, 18.77], [7.44, 9.643, 24.203], [1.071, 7.537, 18.459], [2.187, 1.725, 23.091], [5.9, 0.817, 19.269], [2.191, 8.351, 24.568], [9.187, 3.102, 24.563], [0.433, 3.131, 22.606], [9.157, 0.913, 18.794], [2.282, 5.726, 19.145], [0.538, 8.387, 20.37], [9.248, 1.972, 20.993], [7.436, 3.134, 22.612], [7.438, 0.611, 22.813], [9.19, 8.352, 24.576], [5.812, 4.414, 20.284], [5.688, 7.216, 21.059], [7.436, 4.391, 24.196], [7.316, 8.262, 20.294], [3.969, 8.262, 20.538], [9.214, 7.657, 20.801], [9.193, 0.294, 24.624], [6.202, 6.799, 15.278], [5.678, 4.291, 15.06], [0.498, 4.675, 18.747], [7.497, 2.101, 19.097], [5.696, 1.932, 20.992], [3.947, 8.384, 22.617], [2.113, 0.573, 17.342], [9.189, 6.979, 23.104], [5.834, 2.966, 16.263], [10.302, 5.716, 13.062], [1.074, 5.451, 9.779], [8.823, -0.006, 17.166], [1.506, 3.134, 16.237], [5.966, 8.721, 15.487], [7.696, 10.13, 19.657], [6.126, 1.715, 13.044], [10.385, 7.887, 15.871], [2.198, 5.721, 16.98], [4.602, 6.76, 14.19], [7.239, -0.086, 15.884], [0.494, 2.107, 18.975], [9.995, 5.11, 16.147], [2.156, 4.398, 20.685], [1.353, 7.397, 16.544], [3.536, 5.145, 15.313], [5.858, 1.171, 17.261], [3.932, 8.884, 14.28], [2.626, 1.463, 15.923], [2.142, 1.931, 21.02], [10.566, 3.846, 17.115], [5.001, 10.059, 12.796], [1.389, 1.126, 14.652], [3.897, 1.6, 19.204], [2.41, 9.552, 20.356]]}, "run_times": ["melt and quench of 2 cells with the learned potential PET-MAD, 64 runs (170 atoms): 2,215 to 4,688 s each on 4 vCPUs (AMD EPYC, Intel Xeon).", "r²SCAN relaxation in VASP, 128 runs (170 atoms): 1,305 to 7,396 s each on 16 vCPUs (AMD EPYC, Intel Xeon).", "HSE06 single point in VASP, 4 runs (170 atoms): 1,923 to 3,424 s each on 16 vCPUs (AMD EPYC, Intel Xeon)."]}